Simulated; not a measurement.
{"formula": "Na2FeTeO6", "space_group": "R3", "property": "magnetic ground state among collinear orders", "method": {"name": "r²SCAN+U (U = 2.5 eV on Fe)", "program": "dft", "known_error": "On oxides and halides with a U in our tests, it told rightly whether a magnet has a net moment or is an antiferromagnet in 158 of 184, missed measured ordered moments by 0.3 μB on average, and gave an order to 10 of 11 that really have none. Its competing phases and elements may have used any of our builds. Put on one zero, their energies agreed within 0.13 meV per atom in nine of ten, but about one magnetic run in fifty ended in another state."}, "notes": ["The moments are spins alone, and a site's is that within a sphere whose radius is about 0.4 of its atom's shortest bond.", "A label such as O1 counts that element's sites, in the structure's order.", "The values with spin–orbit coupling rest on a further run, with no atom moved and the spins started along c. All the others leave it out.", "In our tests on oxides, the gap in r²SCAN with a U missed measured ones by 0.5 eV on average, and was about as often too wide as too narrow."], "caution": "Some of these results are doubtful; see the notes after them.", "values": {"magnetic_order": "ferromagnetic", "kind_of_order_is_decided_in_this_method": false, "net_moment_μB_per_formula_unit": 4.0, "magnetisation_T": 0.38, "site_moments_μB": {"Fe": 3.41, "O1": [0.09, 0.01, -0.03], "O2": [0.1, 0.05, -0.03]}, "with_spin_orbit": {"sizes_of_spin_moments_μB": {"Fe": 3.41}, "net_spin_moment_μB_per_formula_unit": 4.0}, "without_it_on_the_same_k_points": {"sizes_of_spin_moments_μB": {"Fe": 3.41}, "net_spin_moment_μB_per_formula_unit": 4.0}, "list_of_orders_from_another_structure_or_filling": [{"order": "spins opposed in none of the Fe–Fe pairs at 5.14 Å and all at 6.01 Å", "energy_meV_per_magnetic_atom": 0.0}, {"order": "parallel spins", "energy_meV_per_magnetic_atom": 0}, {"order": "spins opposed in half of the Fe–Fe pairs at 5.14 Å and half at 6.01 Å", "energy_meV_per_magnetic_atom": 1.4}, {"order": "spins opposed in half of the Fe–Fe pairs at 5.14 Å and all at 6.01 Å", "energy_meV_per_magnetic_atom": 2.8}, {"order": "spins opposed in all of the Fe–Fe pairs at 5.14 Å and half at 6.01 Å", "energy_meV_per_magnetic_atom": 5.9}]}, "structure": {"cell": {"a": 5.182, "c": 15.808}, "sites": [["Na", "3a", 0, 0, 0], ["Na", "3a", 0, 0, 0.2803], ["Fe", "3a", 0, 0, 0.4772], ["Te", "3a", 0, 0, 0.8002], ["O", "9b", 0.0041, 0.3894, 0.0683], ["O", "9b", 0.0573, 0.712, 0.5402]], "relaxed_in": "r²SCAN+U (U = 2.5 eV on Fe)", "starting_structure": "a calculated one, made by putting other elements into a structure from the Materials Project or the Crystallography Open Database and relaxing it with the learned potential PET-OMat"}, "ground_state": {"method": "r²SCAN+U", "program": "dft", "energy_above_hull_meV_per_atom": 16}, "notes_on_the_results": {"notes": ["By their coarse meshes of k-points, the list's energies can be several meV off.", "The runs in the list of orders had another structure, spin state or filling of the orbitals than the ground state, so their energies don't measure the coupling of its spins.", "The magnetic order is undecided, since the lowest states are too close to rank with confidence. One of them has opposed spins and no net moment, and the values are for another.", "This is the lowest state found from 13 collinear starts. The list's distances and energies, per Fe, are from rougher runs with fewer k-points, on one structure close to the final one. With the two compared states relaxed and with the full k-points, the best other state lies within 0.1 meV per Fe of it. In the rougher runs, an opposed order at +2.8 meV per Fe has a gap in r²SCAN+U that is 0.25 eV wider than parallel spins'.", "Parallel spins gain 86 meV per Fe on leaving the crystal's symmetry, under which the electrons share a degenerate level's orbitals equally. That comes from filling some of those orbitals rather than others, together with the distortion, and mostly from the filling if the atoms hardly move.", "A distortion to a lower symmetry strains the crystal by up to 2.5% and shifts atoms by up to 0.08 Å, which is averaged out in the structure that is given. Before that averaging, Fe has 6 O at 1.87 to 2.12 Å.", "The electrons with a U may settle in several states, and this is the lowest that a search found in this cell."]}}